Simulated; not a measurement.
{"formula": "CoMnO4", "space_group": "C2/m", "property": "refractive index and optical absorption", "method": {"name": "r²SCAN+U+rVV10 by independent particles, moved to HSE06's gap, without excitons, local fields, phonons or spin–orbit coupling", "program": "dft", "known_error": "We have no test on magnets, and in our tests on 54 other crystals with direct gaps over 1.2 eV, it missed the refractive index measured below the gap by 3% on average."}, "notes": ["In a magnet one shift for all transitions is crude, and those within an ion's own shell, which colour many such crystals, are missing. Local fields would lower the index and the absorption most for light polarised perpendicular to its layers. In our tests on four layered semiconductors, that index less the one within the layers was 0.2 to 0.6 too high, so a large birefringence may be half the real one, and a small one many times too small or of the wrong sign.", "The onsets share the error of HSE06's gap. In our tests on 44 magnetic insulators of 3d metals, HSE06 missed the measured gap, mostly an edge of absorption, by 0.7 eV on average, and was usually too wide.", "Coordinates of k are in the reciprocal axes of the conventional cell.", "The remaining notes are on the crystal's structure and ground state.", "In our tests on oxides, the gap in r²SCAN with a U missed measured ones by 0.5 eV on average, and was about as often too wide as too narrow.", "r²SCAN+U+rVV10 can choose the wrong magnetic order, or give one to a crystal that really has none."], "caution": "The crystal's structure or ground state is in some doubt; see the notes after the results.", "structure": {"cell": {"a": 10.033, "b": 2.844, "c": 4.892, "beta": 118.9}, "sites": [["Co", "2a", 0, 0, 0], ["Mn", "2d", 0, 0.5, 0.5], ["O", "4i", 0.1075, 0, 0.4371], ["O", "4i", 0.3929, 0, 0.0571]], "relaxed_in": "r²SCAN+U+rVV10 (U = 2.3 eV on Co and 1.7 eV on Mn)", "starting_structure": "a calculated one from the Alexandria database"}, "values": {"refractive_index_at_long_wavelengths": 2.67, "electronic_permittivity": 7.13, "refractive_index_at_589_nm": 2.93, "refractive_index_at_589_nm_by_polarisation": {"perpendicular to the bc plane": 2.46, "along c": 3.14, "along b": 3.15}, "birefringence_at_long_wavelengths": 0.585, "birefringence_at_589_nm": 0.7, "abbe_number": null, "onset_of_direct_absorption_at_1_per_μm_eV": 2.55, "onset_above_band_gap_eV": 0.13, "onset_of_direct_absorption_at_10_per_μm_eV": 3.03, "direct_absorption_at_589_nm_per_μm": 0, "efficiency_of_an_ideal_solar_cell_0.5_μm_thick_by_direct_absorption_percent": 10.8}, "ground_state": {"method": "r²SCAN+U+rVV10", "program": "dft", "energy_above_hull_meV_per_atom": 147, "magnetic_order": "ferromagnetic", "kind_of_order_is_decided_in_this_method": false}, "notes_on_the_results": {"notes": ["Every transition is moved up by 1.08 eV, which makes the least direct gap 2.46 eV, as in HSE06. The band gap in HSE06 is 2.42 eV, and without a phonon or the flip of a spin nothing is absorbed between the two.", "The transition across r²SCAN+U+rVV10's least direct gap, at the zone-boundary point k = (0, 0, 0.5), is weak: its Kane energy 2|p|²/m is 0.44 eV, as a mean over polarisations. The first transition at that point whose mean Kane energy is 1 eV or more lies 0.89 eV higher.", "Some polarisation reaches 1 per μm at 2.46 eV, and at 2.73 eV all of them do, a spread of 0.28 eV. The first polarisation lies at 10° from a and the last nearly perpendicular to the ab plane, 88° apart.", "Up to 9 eV, the mean ε₂, smoothed by 0.1 eV, has peaks of 11 at 4.6 eV and 7.5 at 6.4 eV.", "The mean index rises by 0.2937 from 656 to 486 nm, for an Abbe number of 6.6, which doesn't count, since the crystal absorbs at or near those wavelengths.", "Sunlight (AM1.5G) offers 7.2 mA/cm² above the band gap of 2.42 eV, of which a film 500 nm thick on a mirror, with no reflection at its front, absorbs 5.6. With only the radiative loss of a perfect absorber with that gap, a film's efficiency would be 10.8%.", "The remaining notes are on the crystal's structure and ground state.", "Another structure of this formula, one from the Materials Project in space group Cmmm, lies 54 meV per atom below the crystal.", "The magnetic order is undecided, since the lowest states are too close to rank with confidence.", "The gap depends on the order: in r²SCAN+U+rVV10 and on the same k-points, another state, with opposed spins and no net moment, has a gap that is 0.36 eV wider."]}, "run_times": {"this_property": ["HSE06 single point with band energies (6 atoms, 135 k-points, bands at 10 k-points, spin-polarised): 20 s on 16 vCPUs (AMD EPYC).", "r²SCAN+U+rVV10 single point with independent-particle optics (6 atoms, 768 k-points, 384-point k-mesh for the optics, 56 bands, k·p interpolation between the k-points, spin-polarised): 34 s on 16 vCPUs (AMD EPYC).", "r²SCAN+U+rVV10 single point with independent-particle optics (6 atoms, 768 k-points, 1 k-point for the optics, 19 empty bands, spin-polarised): 28 s on 16 vCPUs (AMD EPYC).", "Together these used 22 vCPU-minutes."]}}